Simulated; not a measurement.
{"formula": "MgCo6P4", "space_group": "P-6m2", "property": "pair of antisites", "of": {"defect": "Co and Mg on each other's sites", "charge": 0}, "method": {"name": "r²SCAN supercell, relaxed in a fixed cell", "program": "dft", "known_error": "It wasn't checked against measurement; in our tests larger cells changed it by up to 0.52 eV, and may change it by more where the two atoms aren't neighbours or leave their sites."}, "notes": ["Two nearby atoms of unlike elements, from among Co and Mg, were exchanged in a ferromagnetic supercell of 66 atoms that repeats every 9.3 Å, and all atoms were relaxed in the fixed cell.", "An element's sites are numbered in the order in which the structure lists them."], "caution": "The crystal's structure or ground state is in some doubt; see the notes after the results.", "values": {"energy_to_exchange_two_nearby_atoms_eV": 2.59}, "structure": {"cell": {"a": 6.501, "c": 3.355}, "sites": [["Mg", "1a", 0, 0, 0], ["Co", "3j", 0.5353, 0.4647, 0], ["Co", "3k", 0.1995, 0.8005, 0.5], ["P", "1c", "1/3", "2/3", 0], ["P", "3k", 0.8148, 0.1852, 0.5]], "relaxed_in": "r²SCAN", "starting_structure": "a measured one from the Crystallography Open Database"}, "ground_state": {"method": "r²SCAN", "program": "dft", "energy_above_hull_meV_per_atom": 0, "magnetic_order": "ferromagnetic", "kind_of_order_is_decided_in_this_method": false}, "notes_on_the_results": {"notes": ["The cheapest pair is Co1–Mg (3.27 Å), whose exchange takes 2.59 eV.", "The mean distance to the atoms that were nearest to each site goes from 2.30 to 2.44 Å with Mg on Co1's site (5 P) and from 2.74 to 2.70 Å with Co on Mg's site (6 Co and 6 P, which end at 2.43 to 2.94 Å). Those atoms are each site's nearest before the swap, and needn't be so afterwards.", "The exchanged atoms' moments: Co −1.7 μB, against +0.5 on its own site. Each is counted in a sphere whose size follows the atom's shortest bond, so part of a change can come from that. It changes the crystal's net moment by −2.98 μB.", "A learned potential (PET-OMat) gave DFT its first guesses, and found no other low minimum by pushing the atoms around this pair, leaving aside any in which it goes back. Also relaxed: Co2–Mg (2.80 Å), 0.87 eV higher. That comparison is only on the relaxation's coarser k-points.", "The remaining notes are on the crystal's structure and ground state.", "The magnetic order is undecided, since the lowest states are too close to rank with confidence. DFT often gives a metal weak moments that the real one lacks, so this one's may not be real."]}, "run_times": {"this_property": ["The learned potential PET-OMat, relaxations of a supercell with an antisite pair (66 atoms, 2 defect positions): 28 s on 16 vCPUs (Intel Xeon).", "r²SCAN relaxation in a fixed cell, 4 runs (66 atoms, 3×3×3 k-mesh, spin-polarised): from 2.7 min (4 steps) to 4.5 min (6 steps) on 16 vCPUs (AMD EPYC), summing to 16 min.", "r²SCAN single point, 4 runs (spin-polarised): from 82 s (11 atoms, 1,050 k-points) to 11 min (66 atoms, 175 k-points) on 16 vCPUs (AMD EPYC), summing to 18 min.", "r²SCAN single point (11 atoms, 162 k-points, spin-polarised): 12 s on 4 vCPUs (AMD EPYC).", "Together these used 9.1 vCPU-hours.", "Its runs, timed or not, include those on the perfect crystal."]}}